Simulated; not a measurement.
{"formula": "AgAlSeS", "space_group": "Cc", "property": "point defect", "of": {"defect": "Se on S's site"}, "method": {"name": "r²SCAN supercell at one k-point, searched from several starting structures in PBEsol, corrected for its size, and set against HSE06's band edges", "program": "VASP 6.6.1, with our DFT code for the band edges and the permittivity, and pydefect 0.10.1 for the correction", "known_error": "This sort of defect wasn't checked systematically, but donors' levels deeper than 0.1 eV were 0.4 eV from measured ones on average, and anion vacancies' 0.6 eV; formation energies were 0.5 eV off for Schottky and Frenkel pairs, nearly all in halides, and a like calculation of neutral oxygen vacancies was 0.8 eV off."}, "notes": ["Charges from +2 to −2 were calculated, in a supercell of 48 atoms whose images lie 10.7 Å apart. There, at one mean-value k-point, away from Γ, VASP relaxed 15 defect structures with PBEsol, and then, with r²SCAN, the best at each charge that the defect held. A relaxation stops, often at its first step in the second functional, once it is predicted to gain under 4 meV more in the first or 8 meV in the second, and that gain is counted. One that runs out of steps may have up to 50 meV left. The size correction (after Kumagai and Oba) uses a static permittivity of 7.8 to 8.3 by axis.", "An electron that might trap itself beside it wasn't sought. Only the nearest neighbours are listed, so longer bonds may be left out. HSE06 often makes so wide a gap too narrow, by a few tenths of an eV or, in the widest, by over 2 eV, so levels may lie further from one edge or both than is given, and one just inside the true gap may be missed. The edges' error also passes into the formation energies of charged states, and of those with a shallow or localised carrier.", "The remaining notes are on the crystal's structure and ground state.", "r²SCAN puts Cu's and Ag's filled d levels too high, so such a compound's gap is typically 0.6 to 1.1 eV too narrow, and can close."], "structure": {"cell": {"a": 8.291, "b": 8.303, "c": 6.677, "beta": 127.36}, "sites": [["Ag", "4a", 0, 0.1414, 0], ["Al", "4a", 0.016, 0.3799, 0.5011], ["Se", "4a", 0.1545, 0.1399, 0.747], ["S", "4a", 0.1173, 0.4013, 0.2543]], "relaxed_in": "r²SCAN", "starting_structure": "a calculated one, made by putting other elements into a structure from the Materials Project or the Crystallography Open Database and relaxing it with the learned potential PET-OMat"}, "values": {"host_band_gap_eV": 2.68, "stable_charges": [0], "transition_levels": [], "formation_energy_with_fermi_level_at_valence_band_top_eV": {"0": 0.01}, "formation_energy_with_fermi_level_in_mid_gap_eV": 0.01, "growth_for_these_energies": {"favours_the_defect": "most", "chemical_potentials_from_elements_at_0_K_eV": {"Se": -0.74, "S": -1.08}, "in_equilibrium_with": ["solid AgAlS₂ from the Materials Project", "solid AgAlSe₂ from the Materials Project"]}}, "ground_state": {"method": "r²SCAN", "program": "our DFT code", "energy_above_hull_meV_per_atom": 4, "magnetic_order": "none"}, "notes_on_the_results": {"notes": ["Aligned by the mean electrostatic potential, HSE06's valence-band top lies 0.47 eV below r²SCAN's, and its conduction-band bottom 0.11 eV above r²SCAN's, whose gap is 2.10 eV with the supercell's settings. Unless it is said below, a deep level stays put while those edges move, so its depth changes by that edge's shift.", "The defect is neutral at every Fermi level, with no level in the gap.", "At a charge of 0, it has 2 Al at 2.38 Å and 2 Ag at 2.65 Å, where S had 2 Al at 2.27 Å and 2 Ag at 2.55 Å.", "These energies put the crystal 4 meV per atom above its competing phases of other formulas, which is within the functional's error, so it is taken as level with them, which narrows the chemical potentials' range or fixes them."]}, "run_times": {"this_property": ["Our DFT code, r²SCAN single point (8 atoms, 60 k-points): 10 s on 4 vCPUs (AMD EPYC).", "Our DFT code, HSE06 single point with band energies (8 atoms, 60 k-points, bands at 3 k-points): 54 s on 16 vCPUs (AMD EPYC).", "Our DFT code, r²SCAN single point with band energies (8 atoms, 5×5×5 k-mesh, bands at 4 k-points): 14 s on 4 vCPUs (AMD EPYC).", "Our DFT code, r²SCAN DFPT Γ-point phonons, permittivity and Born charges with their ground state (8 atoms, 80 k-points, further k-points of its own for the field's response): 42 s on 16 vCPUs (AMD EPYC).", "pydefect, finite-size charge corrections, 12 runs: 2 to 3 s each on 4 vCPUs (AMD EPYC), summing to 26 s.", "Its runs, timed or not, include those on the perfect crystal, and any on an element, but not those behind its hull of competing phases."]}}